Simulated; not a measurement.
{"formula": "Na2Ti6O13", "space_group": "C2/m", "property": "relaxed structure and ground state", "method": {"name": "r²SCANh", "program": "dft", "in_general": "The crystal is relaxed with density functional theory in a plane-wave PAW code, using r²SCANh, a hybrid of r²SCAN with a tenth of exact exchange, with spin. DFT starts from a learned potential's guess (PET-MAD or PET-OMat) where that lies near the starting structure, and from the starting structure too where the guess goes far. A few collinear magnetic orders are tried wherever a moment survives, and the relaxation keeps the starting symmetry unless such an order lowers it. All this is at 0 K, for perfectly ordered crystals, without zero-point energy, spin–orbit coupling, a Hubbard U or long-range dispersion forces. Here r²SCAN relaxes each crystal first and searches its magnetic orders. r²SCANh then relaxes it again on a coarser k-mesh, and its energy is corrected to the usual mesh by the change that r²SCAN shows between the two. That leaves an error of about 2 meV per atom in an insulator, and up to 20 in a metal. Where both functionals give a crystal no moments and a gap of over 0.15 eV, and r²SCAN shows that the coarser mesh displaces its structure, that is corrected in the same way."}, "values": {"volume_Å3_per_atom": 12.09, "density_g_per_cm3": 3.54, "band_gap_eV": 4.38, "least_direct_gap_eV": 4.38, "magnetic_order": "none"}, "structure": {"cell": {"a": 15.076, "b": 3.717, "c": 9.172, "beta": 98.95}, "sites": [["Na", "4i", 0.4618, 0, 0.267], ["Ti", "4i", 0.1146, 0, 0.0955], ["Ti", "4i", 0.1656, 0, 0.4355], ["Ti", "4i", 0.2272, 0, 0.7699], ["O", "2a", 0, 0, 0], ["O", "4i", 0.0701, 0, 0.2919], ["O", "4i", 0.1266, 0, 0.6142], ["O", "4i", 0.1627, 0, 0.9127], ["O", "4i", 0.2404, 0, 0.2461], ["O", "4i", 0.2972, 0, 0.5711], ["O", "4i", 0.3557, 0, 0.8819]], "relaxed_in": "r²SCANh", "starting_structure": "a measured one from the Crystallography Open Database", "before_relaxation": {"space_group": "C2/m", "cell": {"a": 15.11, "b": 3.744, "c": 9.169, "beta": 98.98}, "sites": [["Na", "4i", 0.4611, 0, 0.2658], ["Ti", "4i", 0.1144, 0, 0.0973], ["Ti", "4i", 0.1663, 0, 0.4364], ["Ti", "4i", 0.228, 0, 0.7709], ["O", "2a", 0, 0, 0], ["O", "4i", 0.0705, 0, 0.2924], ["O", "4i", 0.1266, 0, 0.6141], ["O", "4i", 0.1637, 0, 0.9132], ["O", "4i", 0.24, 0, 0.2447], ["O", "4i", 0.297, 0, 0.5713], ["O", "4i", 0.3567, 0, 0.883]]}}, "measured": ["Measured at an unlisted temperature: a = 15.110 Å, b = 3.744 Å, c = 9.169 Å and β = 98.98° (Kataoka et al., Chemistry of Materials, 2011; COD 4000748). The relaxed volume is 0.9% smaller. In the measured cell, the relaxed fractional coordinates put every atom within 0.02 Å of its measured place."], "notes_on_the_results": {"notes": ["Relaxed Na₂Ti₆O₁₃: space group C2/m, 21 atoms in the primitive cell, 12.09 Å³ per atom, 3.54 g/cm³", "Neighbours: Na has 10 O (4 at 2.46 to 2.62 and 6 at 2.96 to 3.31 Å) [2 more O at 3.64 to 3.70 Å]. Ti1, Ti2 and Ti3 have 6 O at 1.75 to 2.25 Å [TiO₆ octahedron, uneven bonds, angles 76 to 109°]. O1 has 2 Ti at 1.81 Å (180° apart) and 4 Na at 3.20 Å. O2 has 2 Ti at 1.79 and 2.02 Å (108° apart) and 2 Na at 2.46 Å. O3 has 2 Ti at 1.83 and 1.91 Å (110° apart) and 2 Na at 2.62 Å. O4 has 2 Ti at 1.75 and 1.93 Å (168° apart) and 2 Na at 2.96 Å. O5 has 4 Ti (2 at 1.93, 1 at 2.17 and 1 at 2.21 Å, the nearest two 148° apart). O6 has 4 Ti (2 at 1.94, 1 at 2.17 and 1 at 2.25 Å). O7 has 3 Ti (2 at 1.92 and 1 at 2.05 Å). The shortest Ti–Ti distance is 3.06 Å, Na–Ti 3.37 Å and Na–Na 3.72 Å.", "Formation energy: −3.191 eV per atom, from bcc Na (space group Im-3m), hcp Ti (space group P6_3/mmc) and O₂ molecules.", "Magnetism: no moments.", "r²SCAN had relaxed the crystal to 12.18 Å³ per atom.", "Band gap (r²SCANh): 4.38 eV, direct, at a point near k = (1, 0.33, 0). The valence bands are as high at a point near k = (0.38, 0.42, −0.2), to within 0.01 eV. On this structure r²SCAN's gap is 3.50 eV, and its least direct gap is 3.51 eV. Here k is in the reciprocal axes of the conventional cell."]}, "run_times": {"this_calculation": ["r²SCAN single point, 2 runs (21 atoms): 6 s (15 k-points) and 14 s (48 k-points, spin-polarised) on 4 vCPUs (AMD EPYC).", "r²SCAN single point, 2 runs (21 atoms, 150 k-points): 9 s each on 16 vCPUs.", "r²SCAN relaxation (21 atoms, 48 k-points, 6 steps): 33 s on 4 vCPUs (Intel Xeon Platinum 8488C).", "r²SCANh relaxation (21 atoms, 15 k-points, 5 steps): 22 s on 16 vCPUs (AMD EPYC).", "r²SCAN single point with band energies, 2 runs (21 atoms, 48 k-points): 6 s (bands at 32 k-points) and 8 s (bands at 90 k-points) on 16 vCPUs (AMD EPYC).", "r²SCANh single point with band energies (21 atoms, 25 k-points, bands at 8 k-points): 23 s on 16 vCPUs (AMD EPYC).", "Together these used 24 vCPU-minutes."]}}